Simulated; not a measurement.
{"formula": "PbFe(SeO4)2", "space_group": "C2/m", "property": "Bader charges", "method": {"name": "r²SCAN+U (U = 2.5 eV on Fe), with Bader's analysis of the density", "program": "our DFT code", "known_error": "In our tests on over 100 crystals, our DFT code's and VASP's mean charges of an element differed by 0.01 e in the median, and by about 0.3 e at most, in perchlorates, where our DFT code's match a calculation with all the electrons."}, "notes": ["A Bader charge is not an oxidation state: in a salt it's usually smaller, and in an alloy it also counts how the atoms share the space.", "Our own script averages the atoms' charges, and gives any maximum of the density on a bond between two like atoms of a non-metal or metalloid to those atoms.", "The values leave out spin–orbit coupling.", "The remaining notes are on the crystal's structure and ground state.", "In our tests on oxides, the gap in r²SCAN with a U missed measured ones by 0.5 eV on average, and was about as often too wide as too narrow.", "With spin–orbit coupling a gap in r²SCAN+U is usually too narrow, so it needn't be nearer the real one than the gap without.", "r²SCAN+U can choose the wrong magnetic order, or give one to a crystal that really has none."], "structure": {"cell": {"a": 8.346, "b": 5.61, "c": 7.545, "beta": 94.3}, "sites": [["Pb", "2a", 0, 0, 0], ["Fe", "2c", 0, 0, 0.5], ["Se", "4i", 0.3704, 0, 0.7185], ["O", "4i", 0.2432, 0, 0.5436], ["O", "4i", 0.2935, 0, 0.9127], ["O", "8j", 0.016, 0.257, 0.2872]], "relaxed_in": "r²SCAN+U (U = 2.5 eV on Fe)", "starting_structure": "a calculated one, made by putting other elements into a structure from the Materials Project or the Crystallography Open Database and relaxing it with the learned potential PET-OMat"}, "values": {"mean_charges_e": {"Pb": 1.58, "Fe": 1.58, "Se": 2.97, "O": -1.14}, "mean_basin_volumes_Å3": {"Pb": 22.3, "Fe": 9.5, "Se": 8.4, "O": 15.7}}, "ground_state": {"method": "r²SCAN+U", "program": "our DFT code", "energy_above_hull_meV_per_atom": 54, "magnetic_order": "antiferromagnetic"}, "run_times": {"this_property": ["Our DFT code, r²SCAN+U single point with Bader charges (24 atoms, 128 k-points, spin-polarised): 49 s on 16 vCPUs (AMD EPYC)."]}}